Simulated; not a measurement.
{"title": "Selective deposition: Ru(tmm)(CO)₃ [tricarbonyl(trimethylenemethane)ruthenium] on a layer of the inhibitor PhSH [benzenethiol] on bare TiN(100)", "layer": {"each_molecule_binds_by": "PhSH → C₆H₅S* + ½ H₂", "molecules_in_the_full_cell": 5, "molecules_per_nm2": 2.8, "note": "The layer is taken as given here, whether or not it would form and last at a process's temperature."}, "notation": "A star marks what is bound to the surface, and an inhibitor's group is written as its formula in square brackets.", "series": [{"series": "Selective deposition: Ru(tmm)(CO)₃ [tricarbonyl(trimethylenemethane)ruthenium] on a layer of PhSH [benzenethiol] on each surface", "what_changes": "the surface"}, {"series": "Selective deposition: each precursor on a layer of PhSH [benzenethiol] on bare TiN(100)", "what_changes": "the precursor"}, {"series": "Selective deposition: Ru(tmm)(CO)₃ [tricarbonyl(trimethylenemethane)ruthenium] on a layer of each inhibitor on bare TiN(100)", "what_changes": "the inhibitor"}], "method": {"slab": "The slab was cut from the bulk crystal, with 4 atomic layers. The lowest 2 are held at the bulk's places. Its pattern was then repeated in a wider cell. Learned potentials proposed the layer's packing. For this record DFT relaxed all but the 80 held atoms of the slab's 220 (Ti₈₀C₃₀H₂₅N₈₀S₅), in a periodic cell of 13.36 by 13.36 Å at 90° (1.78 nm²) that is 27.5 Å high. Those atoms and that height are the full layer's.", "dft": "Plane-wave PAW DFT, with a cutoff of 540 eV (around which the plane waves fade out), a 2×2 mesh of k-points shifted from Γ by 0.5 and 0.5 of a step, Gaussian smearing of 0.2 eV and a dipole correction. Each gas is one molecule in a box, at the same cutoff. Structures were converged on r²SCAN+rVV10's own forces, to 0.05 eV/Å, or at worst 0.1, unless a doubt says otherwise, by our optimiser, in which a learned potential only chooses the next point. Each energy is then a single point with a search for lower electronic states, magnetic ones included. The values in optB88-vdW and rev-vdW-DF2 are such single points on r²SCAN+rVV10's structures, and not those methods' own minima or saddles.", "search": "The structures were proposed by the potential PET-MAD (PET-MAD-S 1.6, learned from r²SCAN without spin), with D3(BJ) added. For binding, the whole precursor was dropped on the layer from up to 24 starts, and the lowest were briefly annealed with the layer. A reaction's own start counts as bound too, unless the potential's way in to it has a hump that would hinder it. A lower start behind such a hump is noted, or listed as a reaction if it binds by over 1.8 eV. Each search's energies count from the lowest, in DFT, of a few forms of the layer alone, among them any lower one that it had itself made. These reactions were searched, unless a note says otherwise: the sort that is fastest on the clean face and up to two others, at the roomiest places that the layer leaves, and the likeliest of a few sorts of attack on the inhibitor. For each, the precursor was lowered into the layer from up to 24 starts, held with its bonds half made, and annealed. The lowest structures were climbed to saddles, or scanned along those bonds. Where the top was low, the precursor was also drawn back out by stages, to look for a higher point on its way in. DFT then converged the best path's top and its products, but didn't follow the path between them. A saddle has a negative curvature in DFT along the reacting bonds, and may have soft unstable motions besides. Where none was reached, the top is a structure that springs held, without the springs' energy, which can lie above or below the true saddle. Where the way in has a top too, the values are for the one whose free energy at 500 K is estimated to be higher, and each rate takes whichever is higher by its own method and temperature. Where DFT's top came out low enough for the way in to matter, that way was searched again, and its hump is given if DFT has it over 0.1 eV above the top. A second learned potential also annealed some of the best structures, and its structure is used where DFT found that clearly lower. Where that had lowered a saddle much, its products were also relaxed from there, and are given if they're clearly lower. A lower pose or path, or another reaction altogether, may exist.", "warnings": "The optimiser's points go through the program's interface for dynamics, which can warn of a trajectory's energy whenever the search jumps to an unrelated structure. A real change of electronic state at a given structure shows against its single point, and is then listed as a doubt.", "states": "All of these are r²SCAN+rVV10's, unless a key names another method. An atom's number is its place in the cell, and a bonded neighbour is any atom within about 1.3 times the sum of the covalent radii, which at a saddle can be a mere contact. Energies count from the surface before the step, with any arriving gas far away. The dipole is the whole cell's, and is positive where its positive end is on top. The room above a site is the mean distance to the inhibitors' nearest heavy atom from points 1.5, 3 and 4.5 Å above it, each counted up to 6 Å. Positions are those of the precursor and the atoms that hold it, with the vacuum along +z.", "rates": "Rates are by transition-state theory, from each named method's energies on r²SCAN+rVV10's structures, with a value for each temperature. The spread is the range of the methods' logarithms. rev-vdW-DF2 and optB88-vdW are close kin, so their agreement shows little. Gases are ideal, with their translation, rigid rotation, symmetry number and spin. Estimated vibrations come from a rule of ours, which turns a gas's rigid motions into soft vibrations and is fitted to calculated ones, so their prefactors are only typical ones. On 919 calculated states, most of them outside that fit, it misses the free energy's thermal part by 12% on average (about 13-fold in a rate at 280 °C), and by far more with bulky ligands, so it's shifted to match a like calculated state where there is one. For a bulky precursor that is bonded or reacting on an insulator's layer, that shift instead comes from fits of ours to how tightly its structure is held, made on about 4,000 calculated states. With each face left out in turn, they miss those states' thermal part by 5% on average (about threefold in a rate at 250 °C). They're less sure in the most crowded states, and at a top that is no saddle. On a conductor's layer the same fits are used, and are less sure, since they were made on insulators. They're corrected there by half of their mean miss on the clean face, for that precursor or else for others. Every site is taken to cover 0.2 nm², to match the calculated one, to ignore its neighbours and to trap each molecule that strikes it while it's empty. Desorption follows from that by detailed balance. “At once” marks a constant over kT/h, about 10¹³ s⁻¹, where this theory fails and no spread is given. A reaction's rate is how fast an unreacted site is converted for good, if that were its only reaction. A product can fall back until its by-product leaves, or until a further step uses it up, which is assumed to take a second. Only the time that a site spends unreacted is counted, so a rate can exceed that step's. The rate includes the wait for a molecule, so it can't exceed the collisions, and methods that all reach that limit may still differ on the barrier. Tunnelling, other conformers and a weakly bound molecule's free gliding are left out, so the spread isn't the whole error. These are single steps on an ideal face, and not rates of growth."}, "known_errors": ["This method's transition states missed our check against measurements: r²SCAN+rVV10 put 18 of 19, mostly of small molecules on silicon and metals, lower against the gas than experiments do, and was off by 0.38 eV on average (76% of their mean size, or 3.7 decades in a rate at 250 °C), and rev-vdW-DF2 by 0.30 eV (59%). A second check judged r²SCAN+rVV10's mean errors by pass marks that we fixed beforehand. Its measurements are mostly of small molecules, and its desorptions mostly of weakly bound ones, near 200 K. The 55 free-energy barriers to desorption from metals were 22% off, mostly too high, which passes, but is no better than guessing one value for all (rev-vdW-DF2 was 30% off, mostly too low, and misses). Without Au and Ag r²SCAN+rVV10's error is 32%, which would miss. The 31 on bare oxides and graphite were 18% off, which passes (rev-vdW-DF2 was 29% off, and misses). The 20 prefactors of desorption were 1.5 decades off, mostly too high, which only just passes, but is no better than guessing one value for all. The 16 free-energy barriers to a first reaction on metals were 26% off, mostly too low, which misses (rev-vdW-DF2 was 26% off, mostly too low, and misses). The 14 free-energy barriers to a layer's decomposition on metals were 51% off, mostly too high, which misses, and is no better than guessing one value for all (rev-vdW-DF2 was 50% off, and misses). The worst was four times too high, in a perfect layer that left its fragments no free site, and 3 more layers gave no value. The 10 chances that a precursor reacts at a collision were 4.2 decades off, too high in 8, which misses, and is no better than guessing one value for all (rev-vdW-DF2 was 4.0 decades off, too high in 8, and misses). About half of those references are our estimates from the dose that saturates a face, whereas the calculation is for its best site. The 12 chances that H₂ or CH₄ reacts at a collision with a metal were 1.6 decades off, too high in 12, which passes (rev-vdW-DF2 was 1.0 decades off, too high in 10, and passes). The 43 full layers' densities were 27% off, which misses. On metals the outcome was right for 42 of 43 molecules that react on heating, and 18 of 27 that leave whole, which misses. Another 5 of its slowest cases hadn't ended. No rate was checked for a precursor of Mo, Ru or Hf, on a native oxide, or for any precursor on a layer.", "The layer is one packing in a small periodic cell, on an ideal slab, and a missing molecule repeats in every cell. A real layer has a range of gaps, and boundaries and dirt, and can spread aside to make room. A co-reactant can also change it, as by hydrolysing a silane's remaining ligands. So these numbers don't say whether a real film grows. No barrier in a layer has been checked against a measurement.", "Forty cases on layers were searched again, from another seed and with twice the effort. In r²SCAN+rVV10, 76 bound states moved by 0.06 eV on average (5% of the binding), and three were lower by 0.2 to 0.9 eV. 126 reactions' tops moved by 0.15 eV (13% of their mean distance from the gas's level): 12 were lower by 0.2 to 1.3 eV, and 14 higher by 0.2 to 1.0. So the fastest rate at 250 °C moved over a hundredfold on 17 of 75 faces. Both searches share their potentials and their rules for sites, and can miss the same path.", "Outside the rates, energies are electronic ones, extrapolated to no smearing, with no zero-point, thermal or entropy terms and no spin–orbit coupling. They hold for this slab and coverage, and the slab's size wasn't varied for this case.", "These are calculated steps on ideal slabs, and no forecast of whether or where a film grows, even where the methods agree. A rule that we built on such steps called 22 of 50 published cases of selective deposition rightly (44%), where always saying “no selectivity” gets 25."], "on_the_full_layer": {"the_layer_alone": {"room_above_the_roomiest_site_Å": 2.6, "work_function_eV": 3.99, "dipole_e_Å": -1.47}, "binding": {"doubts": ["Some of these results are doubtful; see the notes after them."], "value": {"quantity": "adsorption energy of the whole precursor, which is negative where it binds", "eV": {"r²SCAN+rVV10": -0.53, "optB88-vdW": -0.66, "rev-vdW-DF2": -0.44}, "agreement": "The slab's 3 methods with dispersion agree on the sign, and span 0.22 eV, or 42% of r²SCAN+rVV10's value."}, "held_by": "no bond or hydrogen bond, going by distances", "shortest_distances_Å": {"its O to an inhibitor's H": 2.6}, "height_of_its_Ru_above_the_undisturbed_layer's_highest_heavy_atom_Å": 1.0, "bader_charge_of_the_bound_molecule_e": -0.03, "notes": ["optB88-vdW's values are less sure, since the program warned of the bound precursor (density in vacuum).", "rev-vdW-DF2's values are less sure, since the program warned of the bound precursor (density in vacuum)."], "notes_on_the_results": {"doubts": ["The program warned of the electronic state or energy of the bound precursor (density in vacuum)."]}}, "reactions": [{"sort": "scission of its Ru–CO bond", "equation": "Ru(tmm)(CO)₃ → Ru(tmm)(CO)₂* + CO*"}, {"sort": "an attack at a lone pair of the inhibitor's S", "equation": "[C₆H₅S]* + Ru(tmm)(CO)₃ → [C₆H₅S]Ru(tmm)(CO)₂* + CO"}], "not_searched": ["The clean face's reaction Ru(tmm)(CO)₃ → C₇H₅O₃Ru* + H*, by C–H scission, with the H going to the face's N wasn't searched here.", "The clean face's reaction Ru(tmm)(CO)₃ → RuC₇H₆O₃*, with new covalent bonds wasn't searched here."], "rates": {"celsius": [150, 250, 350], "gas_pressure_Pa": 10, "log10_collisions_with_a_site_per_second": [4.2, 4.2, 4.1], "the_whole_molecule": {"vibrations": "estimated", "entropy_of_adsorption_J_per_mol_K_at_250_C_and_1_bar": -184, "desorption": {"log10_rate_constant_per_second": {"r²SCAN+rVV10": [12.6, "at once", "at once"], "rev-vdW-DF2": ["at once", "at once", "at once"], "optB88-vdW": [11.0, 12.3, "at once"]}}, "log10_share_of_sites_taken_if_it_did_not_react": {"r²SCAN+rVV10": [-8.3, -9.4, -10.0], "rev-vdW-DF2": [-9.4, -10.2, -10.7], "optB88-vdW": [-6.8, -8.1, -9.0], "spread": [2.6, 2.1, 1.7]}}, "reactions": [{"equation": "Ru(tmm)(CO)₃ → Ru(tmm)(CO)₂* + CO*"}, {"equation": "[C₆H₅S]* + Ru(tmm)(CO)₃ → [C₆H₅S]Ru(tmm)(CO)₂* + CO, where the inhibitor's group is in square brackets", "vibrations": "estimated", "over_its_transition_state_from_the_bound_molecule": {"log10_prefactor_per_second_at_250_C": 11.2, "arrhenius_activation_energy_eV_at_250_C": {"r²SCAN+rVV10": 1.46, "rev-vdW-DF2": 1.5, "optB88-vdW": 1.4}, "log10_rate_constant_per_second": {"r²SCAN+rVV10": [-6.2, -2.8, -0.6], "rev-vdW-DF2": [-6.6, -3.2, -0.8], "optB88-vdW": [-5.4, -2.2, -0.1], "spread": [1.2, 1.0, 0.7]}}, "log10_reverse_rate_constant_per_second": {"r²SCAN+rVV10": [1.9, 3.8, 5.2], "rev-vdW-DF2": [2.0, 3.9, 5.3], "optB88-vdW": [1.5, 3.5, 4.9], "spread": [0.5, 0.4, 0.4]}, "desorption_of_its_by_product": {"log10_prefactor_per_second_at_250_C": 15.9, "arrhenius_activation_energy_eV_at_250_C": {"r²SCAN+rVV10": 0.65, "rev-vdW-DF2": 0.57, "optB88-vdW": 0.64}, "log10_rate_constant_per_second": {"r²SCAN+rVV10": [8.2, 9.7, 10.7], "rev-vdW-DF2": [9.1, 10.4, 11.3], "optB88-vdW": [8.3, 9.8, 10.8], "spread": [0.9, 0.7, 0.6]}}, "log10_chance_that_a_colliding_molecule_reacts_before_it_leaves": {"r²SCAN+rVV10": [-18.7, -16.4, -14.7], "rev-vdW-DF2": [-20.2, -17.5, -15.7], "optB88-vdW": [-16.4, -14.5, -13.2], "spread": [3.8, 3.0, 2.5]}, "log10_rate_per_site_per_second_if_it_were_the_only_reaction": {"r²SCAN+rVV10": [-14.5, -12.2, -10.6], "rev-vdW-DF2": [-15.9, -13.4, -11.6], "optB88-vdW": [-12.2, -10.4, -9.1], "spread": [3.7, 3.0, 2.5]}}]}}, "on_the_layer_with_one_molecule_missing": {"the_layer_alone": {"room_above_the_roomiest_site_Å": 3.4, "work_function_eV": 3.97, "dipole_e_Å": -1.44}, "binding": {"doubts": ["Some of these results are doubtful; see the notes after them."], "value": {"quantity": "adsorption energy of the whole precursor, which is negative where it binds", "eV": {"r²SCAN+rVV10": -1.04, "optB88-vdW": -1.14, "rev-vdW-DF2": -0.87}, "agreement": "The slab's 3 methods with dispersion agree on the sign, and span 0.27 eV, or 26% of r²SCAN+rVV10's value."}, "held_by": "bonding of its O to the face's Ti", "shortest_distances_Å": {"its O to the face's Ti": 2.33}, "height_of_its_Ru_above_the_undisturbed_layer's_highest_heavy_atom_Å": 1.9, "bader_charge_of_the_bound_molecule_e": -0.05, "notes": ["optB88-vdW's values are less sure, since the program warned of the bound precursor (density in vacuum).", "rev-vdW-DF2's values are less sure, since the program warned of the bound precursor (density in vacuum)."], "notes_on_the_results": {"doubts": ["The program warned of the electronic state or energy of the bound precursor (density in vacuum)."]}}, "reactions": [{"sort": "scission of its Ru–CO bond", "equation": "Ru(tmm)(CO)₃ → Ru(tmm)(CO)₂* + CO*", "outcome": "DFT converged a saddle. On the way in between the inhibitors, the potential found no hump that lay above both its own top of the reaction and a level 1.1 eV under the gas.", "doubts": ["Some of these results are doubtful; see the notes after them."], "values": [{"quantity": "energy of the saddle, from the layer and the gas apart", "eV": {"r²SCAN+rVV10": 0.48, "optB88-vdW": 0.28, "rev-vdW-DF2": 0.58}, "agreement": "The slab's 3 methods with dispersion agree on the sign, and span 0.30 eV, or 62% of r²SCAN+rVV10's value."}, {"quantity": "barrier, from the bound precursor to the saddle", "eV": {"r²SCAN+rVV10": 1.52, "optB88-vdW": 1.42, "rev-vdW-DF2": 1.45}, "agreement": "The slab's 3 methods with dispersion span 0.10 eV, or 7% of r²SCAN+rVV10's value."}, {"quantity": "that top less the same reaction's on the clean face, each from its own reactants apart, in its own cell and at its own best site, which needn't be the same one", "eV": {"r²SCAN+rVV10": 1.25, "optB88-vdW": 0.85, "rev-vdW-DF2": 0.87}, "agreement": "The slab's 3 methods with dispersion agree on the sign, and span 0.40 eV, or 32% of r²SCAN+rVV10's value."}, {"quantity": "reaction energy with all the products on the surface, from the layer and the gas apart", "eV": {"r²SCAN+rVV10": -0.85, "optB88-vdW": -0.92, "rev-vdW-DF2": -0.63}, "agreement": "The slab's 3 methods with dispersion agree on the sign, and span 0.29 eV, or 34% of r²SCAN+rVV10's value."}], "states": [{"state": "the reaction's top", "energy_eV": 0.48, "lengths_Å": {"Ru209–C220": 2.45, "C220–Ti132": 2.85}, "height_of_its_Ru_above_the_undisturbed_layer's_highest_heavy_atom_Å": 0.5, "bonded_neighbours_Å": {"Ti132": "N112 2.05, N149 2.11, N150 2.12, N155 2.13, N156 2.14, O221 2.44", "Ru209": "C222 1.83, C224 1.88, C213 2.16, C210 2.21, C211 2.25, C220 2.45, S185 2.58", "C220": "O221 1.19, Ti121 2.27, Ru209 2.45"}, "bader_charges_e": {"Ti132": 1.88, "Ru209": 0.87, "C220": 0.76}, "work_function_eV": 3.78, "dipole_e_Å": -1.27}, {"state": "the products on the surface", "energy_eV": -0.85, "lengths_Å": {"Ru209–C220": 4.69, "C220–Ti132": 2.13}, "height_of_its_Ru_above_the_undisturbed_layer's_highest_heavy_atom_Å": 0.6, "bonded_neighbours_Å": {"Ti132": "C220 2.13, N112 2.14, N150 2.14, N149 2.14, N156 2.14, N155 2.15", "Ru209": "C224 1.84, C222 1.87, C211 2.09, C213 2.20, C210 2.26, C212 2.27, S185 2.46", "C220": "O221 1.14, Ti132 2.13"}, "bader_charges_e": {"Ti132": 1.83, "Ru209": 0.87, "C220": 0.93}, "work_function_eV": 3.83, "dipole_e_Å": -1.31}], "notes_on_the_results": {"doubts": ["Its saddle wasn't followed down to the reactants and the products."]}}, {"sort": "an attack at a lone pair of the inhibitor's S", "equation": "[C₆H₅S]* + Ru(tmm)(CO)₃ → [C₆H₅S]Ru(tmm)(CO)₂* + CO", "outcome": "DFT converged a saddle. On the way in between the inhibitors, the potential found no hump that lay above both its own top of the reaction and a level 1.1 eV under the gas.", "doubts": ["Some of these results are doubtful; see the notes after them."], "values": [{"quantity": "energy of the saddle, from the layer and the gas apart", "eV": {"r²SCAN+rVV10": 0.65, "optB88-vdW": 0.43, "rev-vdW-DF2": 0.75}, "agreement": "The slab's 3 methods with dispersion agree on the sign, and span 0.32 eV, or 49% of r²SCAN+rVV10's value."}, {"quantity": "barrier, from the bound precursor to the saddle", "eV": {"r²SCAN+rVV10": 1.68, "optB88-vdW": 1.57, "rev-vdW-DF2": 1.62}, "agreement": "The slab's 3 methods with dispersion span 0.11 eV, or 7% of r²SCAN+rVV10's value."}, {"quantity": "reaction energy with all the products on the surface, from the layer and the gas apart", "eV": {"r²SCAN+rVV10": 0.19, "optB88-vdW": 0.04, "rev-vdW-DF2": 0.33}, "agreement": "The slab's 3 methods with dispersion agree on the sign, and span 0.29 eV, or 153% of r²SCAN+rVV10's value."}, {"quantity": "reaction energy with its last product in the gas, from the layer and the gas apart", "eV": {"r²SCAN+rVV10": 0.43, "optB88-vdW": 0.31, "rev-vdW-DF2": 0.53}, "agreement": "The slab's 3 methods with dispersion agree on the sign, and span 0.22 eV, or 51% of r²SCAN+rVV10's value."}], "states": [{"state": "the reaction's top", "energy_eV": 0.65, "lengths_Å": {"Ru209–S185": 3.23, "Ru209–C220": 2.97}, "height_of_its_Ru_above_the_undisturbed_layer's_highest_heavy_atom_Å": 1.3, "bonded_neighbours_Å": {"S185": "C186 1.76, Ti124 2.57", "Ru209": "C224 1.83, C222 1.89, C211 2.08, C213 2.14, C212 2.25, C210 2.31", "C220": "O221 1.13"}, "bader_charges_e": {"S185": -0.41, "Ru209": 0.85, "C220": 1.14}, "work_function_eV": 3.73, "dipole_e_Å": -1.21}, {"state": "the products on the surface", "energy_eV": 0.19, "lengths_Å": {"Ru209–S185": 2.54, "Ru209–C220": 4.32}, "height_of_its_Ru_above_the_undisturbed_layer's_highest_heavy_atom_Å": 0.8, "bonded_neighbours_Å": {"S185": "C186 1.78, Ru209 2.54, Ti124 2.65", "Ru209": "C224 1.82, C222 1.89, C211 2.09, C213 2.20, C212 2.27, C210 2.28, S185 2.54", "C220": "O221 1.13"}, "bader_charges_e": {"S185": -0.43, "Ru209": 0.86, "C220": 1.19}, "work_function_eV": 3.8, "dipole_e_Å": -1.28}, {"state": "the surface without what leaves", "energy_eV": 0.43, "lengths_Å": {"Ru209–S185": 2.55}, "height_of_its_Ru_above_the_undisturbed_layer's_highest_heavy_atom_Å": 0.8, "bonded_neighbours_Å": {"S185": "C186 1.78, Ru209 2.55, Ti124 2.64", "Ru209": "C224 1.82, C222 1.88, C211 2.09, C213 2.20, C212 2.27, C210 2.28, S185 2.55"}, "bader_charges_e": {"S185": -0.44, "Ru209": 0.86}, "work_function_eV": 3.78, "dipole_e_Å": -1.26}], "notes_on_the_results": {"doubts": ["Its saddle wasn't followed down to the reactants and the products."]}}], "not_searched": ["The clean face's reaction Ru(tmm)(CO)₃ → C₇H₅O₃Ru* + H*, by C–H scission, with the H going to the face's N wasn't searched here.", "The clean face's reaction Ru(tmm)(CO)₃ → RuC₇H₆O₃*, with new covalent bonds wasn't searched here."], "rates": {"celsius": [150, 250, 350], "gas_pressure_Pa": 10, "log10_collisions_with_a_site_per_second": [4.2, 4.2, 4.1], "the_whole_molecule": {"vibrations": "estimated", "entropy_of_adsorption_J_per_mol_K_at_250_C_and_1_bar": -182, "desorption": {"log10_prefactor_per_second_at_250_C": 17.5, "arrhenius_activation_energy_eV_at_250_C": {"r²SCAN+rVV10": 0.96, "rev-vdW-DF2": 0.8, "optB88-vdW": 1.07}, "log10_rate_constant_per_second": {"r²SCAN+rVV10": [6.0, 8.2, 9.7], "rev-vdW-DF2": [8.0, 9.8, 11.0], "optB88-vdW": [4.7, 7.2, 8.8], "spread": [3.3, 2.6, 2.2]}}, "log10_share_of_sites_taken_if_it_did_not_react": {"r²SCAN+rVV10": [-1.7, -4.0, -5.5], "rev-vdW-DF2": [-3.8, -5.6, -6.9], "optB88-vdW": [-0.6, -3.0, -4.7], "spread": [3.2, 2.6, 2.2]}}, "reactions": [{"equation": "Ru(tmm)(CO)₃ → Ru(tmm)(CO)₂* + CO*", "note": "By r²SCAN+rVV10 at 350 °C its product mostly falls back, so its rate rests on the assumed further step, and would be higher if that is quicker, as when its parts move apart on the metal or one of them desorbs.", "vibrations": "estimated", "over_its_transition_state_from_the_bound_molecule": {"log10_prefactor_per_second_at_250_C": 11.7, "arrhenius_activation_energy_eV_at_250_C": {"r²SCAN+rVV10": 1.51, "rev-vdW-DF2": 1.43, "optB88-vdW": 1.41}, "log10_rate_constant_per_second": {"r²SCAN+rVV10": [-6.3, -2.9, -0.5], "rev-vdW-DF2": [-5.4, -2.1, 0.1], "optB88-vdW": [-5.1, -1.9, 0.3], "spread": [1.2, 1.0, 0.8]}}, "log10_reverse_rate_constant_per_second": {"r²SCAN+rVV10": [-3.1, -0.2, 1.9], "rev-vdW-DF2": [-1.6, 1.1, 2.9], "optB88-vdW": [-1.5, 1.2, 3.0], "spread": [1.6, 1.4, 1.1]}, "log10_rate_of_first_reaching_its_product_per_site_per_second": {"r²SCAN+rVV10": [-8.0, -6.9, -6.0], "rev-vdW-DF2": [-9.1, -7.8, -6.8], "optB88-vdW": [-5.7, -4.9, -4.4], "spread": [3.4, 2.9, 2.4]}, "log10_rate_per_site_per_second_if_it_were_the_only_reaction": {"r²SCAN+rVV10": [-8.0, -7.1, -7.9], "rev-vdW-DF2": [-9.1, -8.9, -9.7], "optB88-vdW": [-5.7, -6.1, -7.4], "spread": [3.4, 2.8, 2.3]}}, {"equation": "[C₆H₅S]* + Ru(tmm)(CO)₃ → [C₆H₅S]Ru(tmm)(CO)₂* + CO, where the inhibitor's group is in square brackets", "vibrations": "estimated", "over_its_transition_state_from_the_bound_molecule": {"log10_prefactor_per_second_at_250_C": 12.6, "arrhenius_activation_energy_eV_at_250_C": {"r²SCAN+rVV10": 1.67, "rev-vdW-DF2": 1.61, "optB88-vdW": 1.55}, "log10_rate_constant_per_second": {"r²SCAN+rVV10": [-7.3, -3.5, -0.9], "rev-vdW-DF2": [-6.5, -2.9, -0.4], "optB88-vdW": [-5.9, -2.4, 0.0], "spread": [1.4, 1.1, 0.9]}}, "log10_reverse_rate_constant_per_second": {"r²SCAN+rVV10": [7.7, 8.7, 9.3], "rev-vdW-DF2": [8.0, 9.0, 9.6], "optB88-vdW": [8.4, 9.3, 9.9], "spread": [0.7, 0.6, 0.6]}, "desorption_of_its_by_product": {"log10_rate_constant_per_second": {"r²SCAN+rVV10": ["at once", "at once", "at once"], "rev-vdW-DF2": ["at once", "at once", "at once"], "optB88-vdW": [12.8, "at once", "at once"]}}, "log10_chance_that_a_colliding_molecule_reacts_before_it_leaves": {"r²SCAN+rVV10": [-13.2, -11.7, -10.6], "rev-vdW-DF2": [-14.5, -12.7, -11.4], "optB88-vdW": [-10.6, -9.6, -8.8], "spread": [3.9, 3.1, 2.6]}, "log10_rate_per_site_per_second_if_it_were_the_only_reaction": {"r²SCAN+rVV10": [-9.0, -7.5, -6.4], "rev-vdW-DF2": [-10.3, -8.5, -7.3], "optB88-vdW": [-6.5, -5.4, -4.7], "spread": [3.8, 3.1, 2.6]}}]}}, "run_times": ["annealing of the layer with the learned potential PET-MAD and D3(BJ), 2 runs (208 to 220 atoms): 441 to 532 s each on 16 vCPUs (AMD EPYC, Intel Xeon).", "search for the precursor's poses on the layer with the learned potential PET-MAD and D3(BJ), 2 runs (225 to 237 atoms): 783 to 1,113 s each on 16 vCPUs (AMD EPYC, Intel Xeon).", "search for the precursor's reaction in the layer with the learned potential PET-MAD and D3(BJ), 4 runs (225 to 237 atoms): 2,801 to 4,585 s each on 16 vCPUs (AMD EPYC, Intel Xeon).", "r²SCAN+rVV10 relaxation of a molecule in the DFT code, with the learned potential PET-MAD choosing the steps, 2 runs (2 to 17 atoms): 14 to 42 s each on 8 vCPUs (AMD EPYC).", "r²SCAN+rVV10 single point of a molecule in the DFT code, with a search for lower electronic states, 2 runs (2 to 17 atoms): 18 to 45 s each on 8 vCPUs (AMD EPYC).", "r²SCAN+rVV10 relaxation, with the learned potential PET-MAD choosing the steps, 20 runs (208 to 237 atoms): 125 to 1,162 s each on 16 vCPUs (AMD EPYC, Intel Xeon).", "anneals by molecular dynamics, and relaxations with a learned potential, and not DFT, 8 runs (225 to 237 atoms): 164 to 270 s each on one shared H100.", "r²SCAN+rVV10 single point, with a search for lower electronic states, 11 runs (208 to 237 atoms): 1,137 to 3,261 s each on 16 vCPUs (AMD EPYC, Intel Xeon).", "a run of the DFT code that needed more memory, 3 runs (220 to 225 atoms): 626 to 1,880 s each on 16 vCPUs (AMD EPYC, Intel Xeon).", "r²SCAN+rVV10 single point, with a search for lower electronic states, 3 runs (220 to 225 atoms): 844 to 2,593 s each on 32 vCPUs (AMD EPYC, Intel Xeon).", "r²SCAN+rVV10 search for a saddle in the DFT code, with the learned potential PET-MAD choosing the steps, 8 runs (225 to 237 atoms): 1,421 to 6,766 s each on 16 vCPUs (AMD EPYC, Intel Xeon).", "rev-vdW-DF2 single point, with a search for lower electronic states, 14 runs (208 to 237 atoms): 420 to 2,313 s each on 16 vCPUs (AMD EPYC, Intel Xeon).", "optB88-vdW single point, with a search for lower electronic states, 14 runs (208 to 237 atoms): 322 to 2,237 s each on 16 vCPUs (AMD EPYC, Intel Xeon).", "rev-vdW-DF2 single point of a molecule in the DFT code, with a search for lower electronic states, 2 runs (2 to 17 atoms): 12 to 36 s each on 8 vCPUs (AMD EPYC).", "optB88-vdW single point of a molecule in the DFT code, with a search for lower electronic states, 2 runs (2 to 17 atoms): 10 to 38 s each on 8 vCPUs (AMD EPYC).", "search for the precursor's way in between the inhibitors with the learned potential PET-MAD and D3(BJ) (237 atoms): 3,062 s on 16 vCPUs (AMD EPYC)."]}